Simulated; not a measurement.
{"formula": "Ti5Te4", "space_group": "I4/m", "property": "surface energy and work function", "of": {"face": "(3 1 0)", "termination": "Te, with Ti at 0.39 Å, Te at 0.90 Å and Ti at 1.94 Å beneath it as cut"}, "method": {"name": "r²SCAN on a slab", "program": "dft", "known_error": "In our r²SCAN tests on four faces of Fe and Ni, work functions were 0.25 to 1.0 eV too low, and Fe's mean surface energy matched measurement; other magnets' are untested."}, "notes": ["The slab was started in the crystal's magnetic order, and no other was tried at the face.", "The surface stress is rough: in our test on one face of a metal, it went from 0.8 to 1.9 N/m with the mesh and the thickness.", "The moments are sizes, for each element's outermost atoms, however deep those lie. Each is within a sphere whose radius is about 0.4 of its atom's shortest bond, so a change in that bond at the face changes the value by that alone.", "The cut isn't flat, but goes round some atoms.", "The cut breaks 9.2 Ti–Te (2.83 to 2.89 Å) bonds per nm², for the two new faces together.", "The slab is bare and stoichiometric. A learned potential (PET-OMat) chose its cut and starting positions, from which r²SCAN relaxed it. A reconstruction may have been missed, and no other thickness was tried.", "The values leave out spin–orbit coupling."], "caution": "The crystal's structure or ground state is in some doubt; see the notes after the results.", "structure": {"cell": {"a": 10.304, "c": 3.928}, "sites": [["Ti", "2a", 0, 0, 0], ["Ti", "8h", 0.3184, 0.3927, 0], ["Te", "8h", 0.0684, 0.2723, 0]], "relaxed_in": "r²SCAN", "starting_structure": "a measured one from the Crystallography Open Database", "slab": {"atoms": 72, "thickness_A": 12.8, "surface_cell": {"a": 7.86, "b": 16.65, "gamma": 83.2}}}, "values": {"surface_energy_J_per_m2": 0.41, "work_function_eV": 4.03, "tensile_surface_stress_averaged_over_directions_N_per_m": -0.2, "outer_atoms_move_out_from_slab_middle_A": {"Te": 0.03}, "moment_within_spheres_of_topmost_atoms_μB": {"Ti": 1.31}, "their_moment_within_spheres_in_the_crystal_μB": {"Ti": 1.18}}, "ground_state": {"method": "r²SCAN", "program": "dft", "energy_above_hull_meV_per_atom": 0, "magnetic_order": "antiferromagnetic"}, "notes_on_the_results": {"notes": ["The remaining notes are on the crystal's structure and ground state.", "Its volume ends 7% larger than in the measured structure from which it began, which is beyond the usual error.", "Only some starts reach its moments, and DFT often gives such a metal moments that the real one lacks, so this one's may not be real.", "In its magnetic order, a distortion strains the crystal by up to 1.6% and shifts atoms by up to 0.07 Å, which is averaged out in the structure that is given."]}, "run_times": {"this_property": ["The learned potential PET-OMat, first guess at the structure, which DFT may not use (18 atoms): 13 s on 4 vCPUs (Intel Xeon).", "The learned potential PET-OMat, screening and relaxations of candidate slabs, 3 runs (at most 96 atoms): from 25 s (1 face) to 2.9 min (13 faces) on 16 vCPUs, summing to 4.5 min.", "r²SCAN relaxation in a fixed cell, 2 runs (spin-polarised, cell with vacuum): 10 min (36 atoms, 25 k-points, 7 steps) and 1.7 h (54 atoms, 20 k-points, 11 steps) on 16 vCPUs (AMD EPYC).", "r²SCAN relaxation in a fixed cell (72 atoms, 15 k-points, spin-polarised, cell with vacuum, 7 steps): 66 min on 32 vCPUs (Intel Xeon).", "r²SCAN single point, 4 runs (spin-polarised): from 2.4 min (18 atoms, 455 k-points) to 44 min (18 atoms, 588 k-points) on 16 vCPUs, summing to 77 min.", "r²SCAN single point, 2 runs (spin-polarised, cell with vacuum): 7.5 min (54 atoms, 35 k-points) and 3.3 h (72 atoms, 28 k-points) on 32 vCPUs.", "Together these used 197 vCPU-hours.", "These runs were for 3 cuts of its faces together."]}}